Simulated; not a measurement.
{"formula": "Ti3GeC2", "space_group": "P6_3/mmc", "property": "relaxed structure and ground state", "method": {"name": "BLYP", "program": "dft", "in_general": "The crystal is relaxed with density functional theory in a plane-wave PAW code, using BLYP, a GGA functional, with spin. DFT starts from a learned potential's guess (PET-MAD or PET-OMat) where that lies near the starting structure, and from the starting structure too where the guess goes far. A few collinear magnetic orders are tried wherever a moment survives, and the relaxation keeps the starting symmetry unless such an order lowers it. All this is at 0 K, for perfectly ordered crystals, without zero-point energy, spin–orbit coupling, a Hubbard U or long-range dispersion forces."}, "values": {"volume_Å3_per_atom": 12.86, "density_g_per_cm3": 5.17, "formation_energy_eV_per_atom": -0.789, "band_gap_eV": 0.0, "magnetic_order": "none"}, "structure": {"cell": {"a": 3.14, "c": 18.069}, "sites": [["Ti", "2a", 0, 0, 0], ["Ti", "4f", "1/3", "2/3", 0.1317], ["Ge", "2b", 0, 0, 0.25], ["C", "4f", "1/3", "2/3", 0.572]], "relaxed_in": "BLYP", "starting_structure": "a calculated one from the Materials Project", "before_relaxation": {"space_group": "P6_3/mmc", "cell": {"a": 3.092, "c": 17.814}, "sites": [["Ti", "2a", 0, 0, 0], ["Ti", "4f", "1/3", "2/3", 0.133], ["Ge", "2b", 0, 0, 0.25], ["C", "4f", "1/3", "2/3", 0.572]]}}, "notes_on_the_results": {"notes": ["Relaxed Ti₃GeC₂: space group P6_3/mmc, 12 atoms in the primitive cell, 12.86 Å³ per atom, 5.17 g/cm³", "Neighbours: Ti1 has 6 C at 2.23 Å and 12 Ti (6 at 2.99 and 6 at 3.14 Å) [TiC₆ octahedron]. Ti2 has 3 C at 2.11 Å, 3 Ge at 2.80 Å and 9 Ti (3 at 2.99 and 6 at 3.14 Å). Ge has 6 Ti at 2.80 Å and 6 Ge at 3.14 Å [anticuboctahedron]. C has 6 Ti (3 at 2.11 and 3 at 2.23 Å) [CTi₆ octahedron, angles 87 to 96°].", "Formation energy: −0.789 eV per atom, from hcp Ti (space group P6_3/mmc), Ge (space group Fd-3m) and graphite (space group P6_3/mmc).", "Magnetism: no moments. No lower state came from starting with parallel spins.", "Band gap (BLYP): none, so it is a metal. The density of states at the Fermi level, averaged over about 0.1 eV, is 0.36 per eV per atom."]}, "run_times": {"this_calculation": ["BLYP single point, 5 runs (12 atoms): from 6 s (242 k-points, light settings) to 10 s (768 k-points) on 4 vCPUs, summing to 40 s.", "BLYP relaxation (12 atoms, 432 k-points, 6 steps): 12 s on 4 vCPUs (AMD EPYC).", "BLYP single point with band energies (12 atoms, 441 k-points, bands at 153 k-points): 13 s on 4 vCPUs (Intel Xeon).", "Together these used 4.3 vCPU-minutes."]}}